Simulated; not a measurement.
{"formula": "ZrAgZn", "space_group": "P6_3/mmc", "property": "optical response and colour of a metal", "method": {"name": "r²SCAN", "program": "dft", "known_error": "In our tests on 21 metals, its reflectance near 633 nm missed the measured one by 4 percentage points in the median, but by 19 to 28 in copper, TiN and AuAl₂, and in an earlier test by 38 in VN."}, "notes": ["The spectrum is that of independent particles, without local fields or spin–orbit coupling. The free electrons' damping isn't calculated, but taken as 0.1 eV. The transitions between bands are smeared by 0.1 eV, and their lifetimes, which would smooth peaks and dips, are left out.", "A reflectance is a flat surface's at normal incidence, and the colour is that of its mirror reflection in daylight. They and ε are means over polarisations. The film is free-standing and has that mean ε, and the sunlight is AM1.5G. The sphere is far smaller than the wavelength, and a value for a range is a mean over photon energy.", "r²SCAN puts the filled d bands of Ag too high, so any transitions from them begin too low, in a true metal by some tenths of an eV.", "The lowest plasmon is taken as the first energy at which ε₁ rises through zero with an ε₂ under 2, or under 5 if that zero is sharp. The strongest peak of energy loss can lie far higher. Over 8 eV ε₁ often grazes zero, so the plasmon can be many eV wide, and another zero could have counted. Its energy hasn't been tested against measurement."], "structure": {"cell": {"a": 4.622, "c": 5.715}, "sites": [["Zr", "2a", 0, 0, 0], ["Ag", "2c", "1/3", "2/3", 0.25], ["Zn", "2d", "1/3", "2/3", 0.75]], "relaxed_in": "r²SCAN", "starting_structure": "a calculated one from the Alexandria database"}, "values": {"unscreened_plasma_energy_of_free_electrons_eV": 4.66, "least_unscreened_plasma_energy_over_polarisations_eV": 2.64, "polarisation_of_plasmon_and_onset": "along c", "lowest_plasmon_eV": 13.9, "interband_onset_eV": null, "reflectance_percent": {"450 nm": 62, "550 nm": 65, "633 nm": 68, "650 nm": 67}, "permittivity_at_633_nm": {"ε1": -13, "ε2": 32}, "interband_ε2": {"0.5 eV": 33, "0.75 eV": 32, "1 eV": 33, "1.25 eV": 40, "1.5 eV": 41, "2 eV": 29, "3 eV": 8.5, "5 eV": 7.2}, "plasmonic_quality_−ε1/ε2_at_633_nm": 0.4, "colour_CIELAB": {"L*": 85, "a*": 1, "b*": 3, "C*": 3}, "sunlight_absorbed_by_an_opaque_piece_percent": 37, "daylight_through_a_10_nm_film_percent": 18, "width_of_hyperbolic_range_eV": 0.0, "absorption_of_a_small_sphere_in_water_um2_per_um3": {"400 to 700 nm": 15, "700 to 1350 nm": 3.2}, "mean_interband_ε2_from_800_to_2500_nm": 36}, "ground_state": {"method": "r²SCAN", "program": "dft", "energy_above_hull_meV_per_atom": 41, "magnetic_order": "none"}, "notes_on_the_results": {"notes": ["The free electrons' plasma energy is 4.66 eV (2.6 across c and 7.1 along c). The plasmon is given for light polarised along c, where the crystal conducts best. That polarisation's ε₁ first rises through zero at 4.65 eV, but with an ε₂ of 5.4 that is too damped to count as a plasmon. The lowest zero that is sharp, or has little loss, is the plasmon at 13.90 eV.", "Up to 8 eV, the mean ε₂ of the transitions between bands has local peaks of 46 at 1.4 eV, 11 at 5.6 eV and 5.4 at 7.7 eV. For light polarised along c, the ε₂ of the transitions between bands is already over 1 at 0.3 eV, the lowest energy that is looked at, so no onset is given. A clear window, in which it stays under 1 just above the plasmon, is looked for only where the plasmon lies under 5 eV.", "At 633 nm, by axis, ε is −7.5 + 29i across c and −23 + 38i along c. Depending on the polarisation, it reflects 64% across c and 75% along c, a contrast of 10 points by the unrounded values.", "Between 0.5 and 5 eV, a small sphere of it in water absorbs with its most prominent peak at 4.07 eV, where its cross-section for each volume is 68 μm² per μm³ and ε is −4.2 + 4.4i for the polarisation that absorbs most. The sphere's plasmon needs ε₁ near −3.5 and a small ε₂.", "From 0.46 eV to 1.83 eV, ε₁ is negative for one polarisation and positive for another, and that is the widest of several such stretches. But to count as hyperbolic it has to be larger in size than ε₂ in both, and no such range is 0.05 eV wide. Within that stretch it comes nearest at 0.76 eV, where ε is 19 + 29i across c and −50 + 54i along c."]}, "run_times": {"this_property": ["r²SCAN single point with independent-particle optics (6 atoms, 800 k-points, 87 bands, k·p interpolation between the k-points): 54 s on 4 vCPUs (AMD EPYC)."]}}